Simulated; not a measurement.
{"formula": "Cr5B3", "space_group": "I4/mcm", "property": "the formation energy and the cohesive energy", "method": {"name": "the RPA on formation and cohesion, starting from the crystal as relaxed in r²SCAN", "program": "VASP 6.6.1", "as_run": ["VASP calculated the energy by the RPA, with exact exchange, on r²SCAN's orbitals, for the structure that r²SCAN relaxed, and moved no atom."], "by_quantity": ["formation energy, cohesive energy: RPA"], "in_general": "Exact exchange plus correlation in the random-phase approximation (RPA), on r²SCAN's orbitals, for the relaxed crystal, its elements and most free atoms, without vibrations. It takes metals and magnets. In our tests it missed 41 measured formation enthalpies by 0.05 eV per atom on average, and r²SCAN by 0.07. Twelve light insulators' cohesive energies were 0.1 to 0.4 eV per atom below the measurements in Goldzak et al. (2022). VASP gives the exchange and correlation energies. In a second check, our DFT code repeats them for the crystal and most elements, but no free atom. Our own scripts combine and extrapolate runs with several cutoffs, k-meshes, boxes and frozen cores.", "caveats": ["The error is judged from the changes with the k-mesh and from tests against a second program. The cohesive energy's error also has an allowance for the free atoms, which is largest, and partly a guess, for an open d shell. Both errors leave out the RPA's own error.", "The RPA's orbitals, r²SCAN's and not PBEsol's, were chosen here partly because they matched measured energies and volumes slightly better, in tests that may have included this crystal."]}, "notes": ["VASP calculated the energy by the RPA, with exact exchange, on r²SCAN's orbitals, for the structure that r²SCAN relaxed, and moved no atom.", "The error is judged from the changes with the k-mesh and from tests against a second program. The cohesive energy's error also has an allowance for the free atoms, which is largest, and partly a guess, for an open d shell. Both errors leave out the RPA's own error. Between two forms of one formula the elements cancel, which usually leaves an error of 0.01 to 0.025 eV per atom. The calculations went as far as 54 k-points for Cr₅B₃, with reduced cutoffs on the finest mesh."], "structure": {"cell": {"a": 5.41, "c": 9.862}, "sites": [["Cr", "4c", 0, 0, 0], ["Cr", "16l", 0.1714, 0.6714, 0.1459], ["B", "4a", 0, 0, 0.25], ["B", "8h", 0.3819, 0.8819, 0]], "relaxed_in": "r²SCAN", "starting_structure": "a calculated one from the Materials Project"}, "values": {"formation_energy_by_the_RPA_in_eV_per_atom": -0.4, "cohesive_energy_by_the_RPA_in_eV_per_atom": 4.77}, "notes_on_the_results": {"notes": ["Formation energy by the RPA: −0.40 ± 0.04 eV per atom, from antiferromagnetic bcc Cr (space group Im-3m) and α-rhombohedral B (space group R-3m), whose energies were found beforehand. r²SCAN makes the moments of metallic Cr too large, so the magnetic part of its energy is the RPA's on PBEsol's orbitals, which in VASP lowers the metal's energy by 0.10 eV for each Cr atom. Solid B is as r²SCAN+rVV10 relaxed it, and Cr as PBE did.", "r²SCAN itself gives a formation energy of −0.279 eV per atom.", "Cohesive energy by the RPA: 4.77 ± 0.08 eV per atom, from free atoms, without zero-point motion. For comparison, it gives 3.62 for antiferromagnetic bcc Cr and 5.59 for α-rhombohedral B, in eV per atom.", "r²SCAN itself gives a cohesive energy of 4.78 eV per atom."], "on_the_method": {"uncertainty_of_the_calculation": {"formation energy": "0.04 eV per atom", "cohesive energy": "0.08 eV per atom"}}}, "run_times": {"this_calculation": ["Choice of k-meshes: 1 s on 4 vCPUs (AMD EPYC).", "VASP, r²SCAN ground state (16 atoms, 12×12×12 k-mesh): 11 min on 16 vCPUs (AMD EPYC).", "VASP, RPA@r²SCAN total energy with its ground state (16 atoms, 2×2×2 k-mesh, 460 eV cutoff, all bands, 307 eV response cutoff): 43 min on 32 vCPUs (AMD EPYC).", "VASP, RPA@r²SCAN total energy at reduced cutoffs with its ground state (16 atoms, 2×2×2 k-mesh, 380 eV cutoff, bands to 220 eV, 150 eV response cutoff): 6.0 min on 16 vCPUs (AMD EPYC).", "VASP, RPA@r²SCAN total energy at reduced cutoffs with its ground state, 2 runs (16 atoms, 380 eV cutoff, bands to 220 eV, 150 eV response cutoff): 22 min (3×3×3 k-mesh) and 62 min (54 k-points) on 32 vCPUs.", "Together these used 73 vCPU-hours."]}}